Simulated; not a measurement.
{"formula": "Cr2SiO4", "space_group": "Fddd", "property": "relaxed structure and ground state", "method": {"name": "LAK", "program": "VASP 6.6.1", "in_general": "The crystal is relaxed with density functional theory in VASP, a plane-wave PAW code, using LAK, a meta-GGA functional, with spin. DFT starts from a learned potential's guess (PET-MAD or PET-OMat) where that lies near the starting structure, and from the starting structure too where the guess goes far. A few collinear magnetic orders are tried wherever a moment survives, and the relaxation keeps the starting symmetry unless such an order lowers it. All this is at 0 K, for perfectly ordered crystals, without zero-point energy, spin–orbit coupling, a Hubbard U or long-range dispersion forces. VASP gives the energies, forces and stresses, and our own optimiser moves the atoms and the cell, with the stress corrected for the finite cutoff."}, "structure": {"origin_choice": 2, "cell": {"a": 5.724, "b": 9.814, "c": 11.193}, "sites": [["Cr", "16f", 0.125, 0.4873, 0.125], ["Si", "8a", 0.125, 0.125, 0.125], ["O", "32h", 0.0439, 0.2723, 0.4505]], "relaxed_in": "LAK", "starting_structure": "a measured one from the Crystallography Open Database", "before_relaxation": {"space_group": "Fddd", "origin_choice": 2, "cell": {"a": 5.701, "b": 9.585, "c": 11.165}, "sites": [["Cr", "16f", 0.125, 0.4815, 0.125], ["Si", "8a", 0.125, 0.125, 0.125], ["O", "32h", 0.0434, 0.2696, 0.4516]]}}, "values": {"volume_Å3_per_atom": 11.23, "density_g_per_cm3": 4.14, "formation_energy_eV_per_atom": -2.425, "band_gap_eV": 2.66, "least_direct_gap_eV": 2.66, "magnetic_order": "antiferromagnetic", "net_spin_moment_μB_per_formula_unit": 0.0, "largest_atomic_spin_moment_μB": 2.96}, "measured": ["Measured at an unlisted temperature: a = 5.701 Å, b = 9.585 Å and c = 11.165 Å (Miletich et al., Physics and Chemistry of Minerals, 1999; COD 9006641). The relaxed volume is 3.1% larger. In the measured cell, the relaxed fractional coordinates put every atom within 0.06 Å of its measured place."], "notes_on_the_results": {"notes": ["Relaxed Cr₂SiO₄: space group Fddd, 14 atoms in the primitive cell, 11.23 Å³ per atom, 4.14 g/cm³", "Neighbours: Cr has 6 O (2 at 2.01, 2 at 2.10 and 2 at 2.85 Å) and 1 Cr at 2.70 Å [2 more O at 3.14 Å]. Si has 4 O at 1.63 Å [SiO₄ tetrahedron, angles 104 to 118°]. O has 1 Si at 1.63 Å and 3 Cr (1 at 2.01, 1 at 2.10 and 1 at 2.85 Å). The shortest Cr–Si distance is 3.17 Å and Si–Si 3.99 Å.", "Formation energy: −2.425 eV per atom, from antiferromagnetic bcc Cr (space group Im-3m), Si (space group Fd-3m) and O₂ molecules.", "Magnetism: antiferromagnetic, with no net moment. Spins are opposed in all of the Cr–Cr pairs at 2.70 Å and in all at 3.15 Å. The spins form alternating (011) layers, 1.7 to 2.0 Å apart. The moments within atomic spheres, whose radii are about 0.4 of each atom's shortest bond and so grow with it, are Cr ±2.96 μB.", "This is the lowest state found from 20 collinear starts. On one structure close to the final one, rougher runs with fewer k-points give the states these energies in meV per Cr, by the share of Cr–Cr pairs that are opposed: this order (all at 2.70 Å and all at 3.15 Å), −322; all at 2.70 Å and 3/4 at 3.15 Å, −319; all at 2.70 Å and none at 3.15 Å, −318; all at 2.70 Å and half at 3.15 Å, −317; parallel, 0. With each relaxed and with the full k-points, this state lies 199 meV per Cr below parallel spins. The list leaves out further states, from −317 up.", "Band gap (LAK): 2.66 eV, direct, at Γ."]}, "run_times": {"this_calculation": ["VASP, LAK single point, 16 runs (spin-polarised, light settings): from 3.0 min (14 atoms, 32 k-points) to 17 min (28 atoms, 16 k-points) on 4 vCPUs, summing to 2.5 h.", "VASP, LAK single point, 10 runs (spin-polarised): from 3.9 min (28 atoms, 16 k-points, light settings) to 34 min (28 atoms, 96 k-points) on 16 vCPUs, summing to 1.8 h.", "The learned potential PET-OMat, finite-difference Hessian to precondition DFT's relaxation, 5 runs: from 10 s (14 atoms) to 12 s (28 atoms) on 4 vCPUs, summing to 54 s.", "VASP, LAK relaxation, 5 runs (spin-polarised): from 5.7 min (14 atoms, 32 k-points, 4 steps) to 50 min (28 atoms, 18 k-points, 9 steps) on 16 vCPUs, summing to 2.4 h.", "VASP, LAK single point with band energies (14 atoms, 192 k-points, bands at 75 k-points, spin-polarised): 9.7 min on 16 vCPUs (Intel Xeon).", "Together these used 80 vCPU-hours."]}}